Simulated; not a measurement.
{"formula": "HgPuH2Cl8", "space_group": "P-1", "property": "refractive index and optical absorption", "method": {"name": "r²SCAN+rVV10 by independent particles, moved to HSE06's gap, without excitons, local fields, phonons or spin–orbit coupling", "program": "dft", "known_error": "We have no test on magnets, and in our tests on 54 other crystals with direct gaps over 1.2 eV, it missed the refractive index measured below the gap by 3% on average."}, "notes": ["Spin–orbit coupling, which is left out, splits a partly filled f shell, and may change the gap and this spectrum markedly.", "The onsets share the error of HSE06's gap. We have no test on such magnets, and in our tests on four magnetic dioxides of actinides HSE06 missed the measured gap by 0.3 eV on average.", "Coordinates of k are in the reciprocal axes of the conventional cell.", "The remaining notes are on the crystal's structure and ground state.", "A partly filled 5f shell has several states in r²SCAN, and a calculation can end in one that is up to 0.1 eV per atom above the lowest, with another gap and another ranking of the magnetic orders.", "r²SCAN puts the filled 5f levels of plutonium too high and the empty ones too low, so the real gap may be much wider than r²SCAN's, as it was by 1.5 to 2 eV in our tests of three dioxides.", "r²SCAN+rVV10 can choose the wrong magnetic order, or give one to a crystal that really has none."], "caution": "The crystal's structure or ground state is in some doubt; see the notes after the results.", "values": {"refractive_index_at_long_wavelengths": 1.84, "electronic_permittivity": 3.4, "refractive_index_at_589_nm": 1.9, "refractive_index_at_589_nm_by_polarisation": {"at 37° from a": 1.83, "at 39° from b": 1.88, "at 18° from c": 2.0}, "birefringence_at_long_wavelengths": 0.136, "birefringence_at_589_nm": 0.163, "abbe_number": null, "onset_of_direct_absorption_at_1_per_μm_eV": 2.89, "onset_above_band_gap_eV": 0.42, "onset_of_direct_absorption_at_10_per_μm_eV": 4.6, "direct_absorption_at_589_nm_per_μm": 0, "efficiency_of_an_ideal_solar_cell_0.5_μm_thick_by_direct_absorption_percent": 6.6}, "structure": {"cell": {"a": 6.11, "b": 6.464, "c": 7.617, "alpha": 90.03, "beta": 90.21, "gamma": 87.82}, "sites": [["Hg", "1a", 0, 0, 0], ["Pu", "1b", 0, 0, 0.5], ["H", "2i", 0.2655, 0.3427, 0.1896], ["Cl", "2i", 0.2411, 0.8231, 0.2518], ["Cl", "2i", 0.245, 0.8345, 0.7539], ["Cl", "2i", 0.246, 0.3103, 0.471], ["Cl", "2i", 0.2666, 0.3426, 0.0166]], "relaxed_in": "r²SCAN+rVV10", "starting_structure": "a calculated one from the Alexandria database"}, "ground_state": {"method": "r²SCAN+rVV10", "program": "dft", "energy_above_hull_meV_per_atom": 44, "magnetic_order": "ferromagnetic", "kind_of_order_is_decided_in_this_method": false}, "notes_on_the_results": {"notes": ["Every transition is moved up by 1.29 eV, which makes the least direct gap 2.48 eV, as in HSE06. That is also its band gap, to within 0.02 eV.", "The transition across r²SCAN+rVV10's least direct gap, at the zone-boundary point k = (0.5, 0, −0.5), is forbidden or nearly so: its Kane energy 2|p|²/m is under 0.01 eV. No transition at that point up to 3.0 eV higher has a mean Kane energy of 1 eV.", "Direct absorption that is under 1 per μm, but can still matter in a thick piece, begins at the least direct gap of 2.48 eV.", "Some polarisation reaches 1 per μm at 2.84 eV, and at 3.25 eV all of them do, a spread of 0.42 eV. The first polarisation lies at 33° from a and the last at 16° from a, 33° apart.", "Up to 9 eV, the mean ε₂, smoothed by 0.1 eV, has peaks of 0.66 at 3.8 eV, 2.1 at 5.5 eV, 4.5 at 6.9 eV and 2.0 at 8.4 eV.", "The mean index rises by 0.0598 from 656 to 486 nm, for an Abbe number of 15.1, which doesn't count, since the crystal absorbs at or near those wavelengths.", "Sunlight (AM1.5G) offers 6.6 mA/cm² above the band gap of 2.47 eV, of which a film 500 nm thick on a mirror, with no reflection at its front, absorbs 3.3. With only the radiative loss of a perfect absorber with that gap, a film's efficiency would be 6.6%. That is as uncertain as the absorption near the edge.", "The shift exceeds the gap that it corrects, so the strength of the absorption near the edge is uncertain. Where that absorption is strong, the index is uncertain too, even at long wavelengths. In a magnet one shift for all transitions is crude, and those within an ion's own shell, which colour many such crystals, are missing. Local fields would lower the index and the absorption most for light polarised perpendicular to its chains. With Pu, spin–orbit coupling could lower the edge by anything from almost nothing to about 1.2 eV, and no value from this spectrum is corrected for that. If p, d or f levels of Hg and Pu form a band edge, spin–orbit coupling mixes them, which can brighten a weak or forbidden transition, though not one that parity forbids, and can shrink the spread between polarisations. r²SCAN+rVV10 misplaces the f levels of Pu, so the transitions from or to them are unreliable.", "The remaining notes are on the crystal's structure and ground state.", "The ground state's moments on plutonium are the spins alone, without the orbital moments that spin–orbit coupling brings. The real moments on plutonium, and their order, may be quite different, or they may vanish.", "The magnetic order is undecided, since the lowest states are too close to rank with confidence."]}, "run_times": {"this_property": ["HSE06 single point with band energies, 2 runs (12 atoms, 36 k-points, bands at 7 k-points, spin-polarised): 5.4 to 8.0 min each on 16 vCPUs (AMD EPYC).", "PBEsol+U single point, 2 runs (12 atoms, 8 k-points, spin-polarised): 11 to 17 s each on 4 vCPUs.", "PBEsol+U search for the lowest filling of the orbitals (12 atoms, 8 k-points, spin-polarised, light settings): 2.0 min on 4 vCPUs (Intel Xeon).", "r²SCAN+rVV10 single point with independent-particle optics, 2 runs (12 atoms, 144 k-points, spin-polarised): 74 s (1 k-point for the optics, 31 empty bands) and 12 min (67 empty bands, k·p interpolation between the k-points) on 16 vCPUs.", "Together these used 7.3 vCPU-hours."]}}